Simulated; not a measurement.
{"property": "capture of carriers at a defect's level", "host": "wurtzite AlN", "formula": "AlN", "space_group": "P6_3mc", "defect": "Ga on a site of Al next to Hf on a site of Al", "symbol": "Ga_Al–Hf_Al", "level": "(0/-1)", "series": ["Capture at the levels of Ga_Al–Hf_Al in wurtzite AlN", "Capture at the (0/-1) level of Ga_Al in wurtzite AlN, alone and with a neighbouring defect", "Capture at the (0/-1) level of Hf_Al in wurtzite AlN, alone and with a neighbouring defect"], "method": "Every value is calculated by DFT, and not measured, in our plane-wave PAW DFT code. Each is under its method's name: the screened hybrid HSE06; DD-r²SCAN, which is r²SCAN with a share of 1/ε∞ = 0.236 of unscreened exact exchange; the middle-range hybrid HISS; or plain r²SCAN, whose gap is too narrow. The cell has 160 sites, on r²SCAN's lattice, with one mean-value k-point and smooth cutoffs centred on 480 eV (HSE06 and HISS) and 510 eV (DD-r²SCAN and r²SCAN). Each charge's start came from a search of many sites, shapes and spins in r²SCAN and HSE06, on an earlier build. HSE06 relaxed those starts. To find two states that a downhill path joins, one charge's structure is then given the other charge and relaxed. Each method relaxed both states at those spins, and followed each along the line through the minima, with closed shells kept unpolarised. Lower electronic states were searched for at both minima's structures, and not at the other points. The points take a looser SCF tolerance than the default, which moved a test's energy by under 0.2 meV. Where the carrier leaves its orbital on the defect, the difference of the two curves is extended as a straight line. Levels have Kumagai and Oba's correction (Phys. Rev. B 89, 195205), and count from that method's own band edges. The ions beyond the cell are added, as a second vibration that a point charge displaces, to the relaxation energies, Huang–Rhys factors, light, barriers and cross-sections. Cross-sections follow Alkauskas, Yan and Van de Walle (Phys. Rev. B 90, 075202), on each method's anharmonic curves. All take HSE06's electron–phonon coupling with the bands within 26 meV of the edge, uncorrected for the cell's charge, and a point charge's Sommerfeld factor at HSE06's harmonic mean mass. That analysis is by our own code. There is no spin–orbit coupling, dispersion term, vibrational entropy or narrowing of the gap by vibrations.", "lab_check": {"result": "This kind missed most of the marks that were set before it was compared with measurements. Only its levels passed. The figures are HSE06's, mostly for Si, Ge and GaN, and no gate oxide or silicon nitride was checked.", "levels": "Passed in HSE06 and DD-r²SCAN, and missed in the other two. 55 of 57 were found, and missed by 0.13 eV on average (10% of the gap), and by up to 0.67. DD-r²SCAN's missed by 0.13, HISS's by 0.18 and r²SCAN's by 0.28. Differences within a host missed by 0.14 eV, which is 90% of their mean size, though those over 0.2 eV had the right sign in 93% of pairs. The only three in oxides (Ga₂O₃ and ZnO) were all about 0.4 eV too shallow (34 to 71% of their depth). HSE06's gaps of GaN and AlN are 8% too narrow, and the other hybrids' 5 to 16% too wide. Oxides' gaps may be further off.", "relaxation_energies": "Missed. 20 were too large by 0.17 eV on average (53% of the measured mean), as an offset and not a factor, and the other hybrids' were larger still. In GaN about 0.07 eV of that comes from how the measured ones are defined. Changes within a host were good to 28%, and those over 0.1 eV had the right sign in 96% of pairs. Ten phonon energies were 37% too low, largely as they leave out the ions beyond the cell.", "light": "Missed. All 16 energies were too low, by 0.45 eV on average (17%; DD-r²SCAN's missed by 12% and HISS's by 11%) and by up to 1.3 in ZnO, though changes over 0.2 eV within a host all had the right sign. Ten widths in GaN were within 11% on average, but their order was unreliable.", "cross_sections": "Missed badly. 30 of 44 got a value. The 16 that release under three times their relaxation energy were off by a median factor of 10, and by up to 10⁵. The other 14 were off by a median factor of about 6,000, and by up to 10¹⁰ or more, nearly all too low, as were all 7 at attractive centres.", "barriers": "Missed. The cross-sections' own had a value for only 11, which missed by 0.02 eV on average, or as much as their size. Of the 16 classical barriers on the curves, 8 were under 0.1 eV, and the rest were 0.12 to 2.3 eV. So a high barrier or a small cross-section here doesn't show that the real capture is slow."}, "known_error": "A random sample, of 69 levels of 25 defects, was repeated in HSE06 in a cell about twice as large, at one k-point. In gaps over 2 eV the levels moved by 0.3% of the gap on average, the relaxation energies by 1.5% of their mean and the barriers by 5% of theirs. In narrower gaps those were 1.3%, 7% and 27%, the last mostly in a few cases. Cross-sections typically moved under twofold, but at worst by over 10⁵ (in Ge). By the later, fuller set of those repeats, about one in nine distances between the minima, and one in seven Huang–Rhys factors, moved by 10% or more. Searching 26 crossings in all coordinates changed their barriers by about 20% of their mean, and lowered 5 by over 0.1 eV. In a small cell, VASP's HSE06 repeated 172 sums of the two relaxation energies to 0.3% of their mean in the wider gaps, and to 0.5% in the narrower. In one more it ended in another electronic state, and was 55% higher. A barrier that rests on an extended curve is rough. Searching 61 defects again, with three times the random moves, found a lower state at 7 of their 183 stable charges (4%).", "definitions": "Q is the mass-weighted distance along the straight line from the higher charge's minimum (x = 0) to the lower's (x = 1). A charge's relaxation energy is its energy at the other's structure above its own minimum. Its phonon energy is from the cell's curvature along Q about that minimum, and its Huang–Rhys factor counts the phonons in its relaxation. A barrier on the curves is the least classical energy at which the two states meet, with the carrier at its band's edge. Tunnelling or a crossing off the line can make a real activation energy far lower, and a repulsive centre's field adds to it. Marcus's is (released − λ)²/4λ, for the mean relaxation energy λ, where the two are within twofold. A capture is inverted if it releases more than the final charge's relaxation energy. Light's energies are vertical ones, between the level and that band's edge. They're given where they lie in the gap and both charges keep the carrier on the defect, and don't show that it glows. A width is at half height, for a Gaussian. It takes one vibration along the line for all those in the cell, and so is narrower than they would give wherever soft and stiff ones both take part. A cross-section is for direct capture by many phonons alone, into one final structure, and is the coefficient over √(3kT/m), with the density-of-states mass. It leaves out capture through excited or hydrogen-like states, other vibrations, Auger capture and light, so a real one can be far larger. The carrier is taken to be in its band, though many oxides trap holes by themselves. A host's atom between the sites, with an empty site beside it, has sometimes just swung aside by about 1 Å, with its bonds whole. A small v is a vacancy.", "notes_with_values_in_HSE06_unless_they_name_another_method": ["Some of these results are doubtful; see the notes after them."], "band_gap_eV": {"HSE06": 5.59, "DD-r²SCAN": 6.65, "HISS": 6.62, "r²SCAN": 4.91}, "level_above_valence_band_eV": {"HSE06": 5.01, "DD-r²SCAN": 5.64, "HISS": 5.6, "r²SCAN": 4.47}, "distance_between_the_minima_u½Å": {"HSE06": 6.09, "DD-r²SCAN": 6.29, "HISS": 6.3, "r²SCAN": 6.14}, "longest_move_of_an_atom_Å": {"HSE06": 0.9, "DD-r²SCAN": 0.91, "HISS": 0.92, "r²SCAN": 0.9}, "part_of_each_relaxation_energy_from_ions_beyond_the_cell_eV": 0.2, "states": [{"charge": 0, "net_spin_μB": 1, "structure_in_HSE06": "One Ga lies on a 4-fold site of Al, with 4 N at 1.92 to 1.96 Å. One Hf lies on a 4-fold site of Al, with 5 N at 2.03 to 2.94 Å. Those two atoms are 3.11 Å apart.", "relaxation_energy_eV": {"HSE06": 1.78, "DD-r²SCAN": 1.88, "HISS": 1.94, "r²SCAN": 1.72}, "phonon_energy_meV": {"HSE06": 45, "DD-r²SCAN": 46, "HISS": 47, "r²SCAN": 45}, "Huang_Rhys_factor": {"HSE06": 37.0, "DD-r²SCAN": 38.0, "HISS": 39.0, "r²SCAN": 36.0}}, {"charge": -1, "net_spin_μB": 0, "structure_in_HSE06": "One Ga lies on a 4-fold site of Al, with 3 N at 2.01 to 2.07 Å. One Hf lies on a 4-fold site of Al, with 4 N at 2.02 to 2.18 Å. Those two atoms are 2.72 Å apart. Of the host's other atoms, these have drawn together: N–Al from 3.08 to 1.95 Å.", "relaxation_energy_eV": {"HSE06": 1.31, "DD-r²SCAN": 1.42, "HISS": 1.47, "r²SCAN": 1.3}, "phonon_energy_meV": {"HSE06": 49, "DD-r²SCAN": 49, "HISS": 50, "r²SCAN": 48}, "Huang_Rhys_factor": {"HSE06": 25.0, "DD-r²SCAN": 27.0, "HISS": 27.0, "r²SCAN": 24.0}}], "electron_capture": {"reaction": "Ga_Al–Hf_Al(0) + e⁻ → Ga_Al–Hf_Al(-1)", "centre": "neutral", "energy_released_eV": {"HSE06": 0.58, "DD-r²SCAN": 1.01, "HISS": 1.02, "r²SCAN": 0.44}, "Marcus's_barrier_eV": {"HSE06": 0.15, "DD-r²SCAN": 0.06, "HISS": 0.07, "r²SCAN": 0.19}, "absorbed_light_that_frees_the_carrier_eV": {"HSE06": 2.36, "DD-r²SCAN": 2.88, "HISS": 2.96, "r²SCAN": 2.16}, "doubts_on_the_cross_section": "The coupling was taken at a minimum beyond the stretch over which the curves follow one orbital, so it may be another orbital's.", "direct_multiphonon_cross_section_at_300_K_cm²": {"HSE06": 2.1e-23, "DD-r²SCAN": 1.6e-16, "HISS": 1.2e-16, "r²SCAN": "under 1e-24"}, "its_range_among_the_hybrids_in_decades": 6.9, "in_HSE06": {"coupling_eV_per_u½Å": 0.09, "coupling_taken_at": "Ga_Al–Hf_Al(-1)", "Sommerfeld_factor_at_300_K": 1.0, "coefficient_at_300_K_cm³_per_s": 4.5e-16, "cross_section_cm²": {"150 K": "under 1e-24", "450 K": 2e-20}, "its_activation_energy_near_300_K_eV": 0.52}}, "hole_capture": {"reaction": "Ga_Al–Hf_Al(-1) + h⁺ → Ga_Al–Hf_Al(0)", "centre": "attractive", "energy_released_eV": {"HSE06": 5.01, "DD-r²SCAN": 5.64, "HISS": 5.6, "r²SCAN": 4.47}, "barrier_rests_on_an_extended_curve_in": "HSE06, DD-r²SCAN and HISS", "barrier_on_the_curves_eV": {"HSE06": "over 2.5", "DD-r²SCAN": "over 2.5", "HISS": "over 2.5", "r²SCAN": "not found, as too few points count"}, "Marcus's_barrier_eV": {"HSE06": 1.95, "DD-r²SCAN": 2.42, "HISS": 2.22, "r²SCAN": 1.45}, "emitted_light_eV": {"HSE06": 3.24, "DD-r²SCAN": 3.76, "HISS": 3.66, "r²SCAN": 2.75}, "doubts_on_the_cross_section": "The coupling was taken at a minimum beyond the stretch over which the curves follow one orbital, so it may be another orbital's. An attractive centre often captures much faster through its hydrogen-like states.", "direct_multiphonon_cross_section_at_300_K_cm²": {"HSE06": "under 1e-24", "DD-r²SCAN": "under 1e-24", "HISS": "under 1e-24"}, "in_HSE06": {"coupling_eV_per_u½Å": 0.047, "coupling_taken_at": "Ga_Al–Hf_Al(-1)", "Sommerfeld_factor_at_300_K": 16.0}}, "agreement_between_methods": {"the_level_lies": {"in the gap's upper half": "HSE06, DD-r²SCAN, HISS and r²SCAN"}, "the_lower_barrier_on_the_curves_is": {"the electron's": "HSE06, DD-r²SCAN and HISS"}, "the_electron's_capture_is": {"not inverted": "HSE06, DD-r²SCAN, HISS and r²SCAN"}, "the_hole's_capture_is": {"inverted": "HSE06, DD-r²SCAN, HISS and r²SCAN"}, "range_of_λ_among_the_hybrids_as_percent_of_its_mean": 10}, "atoms_in_HSE06": {"orbital_that_takes_the_carrier": "By Löwdin's projections at x = 0.38 and one k-point, which can make like atoms differ, it has 32% on Hf1 (mostly d), 12% on N3 (mostly p), 8% on Ga1 (mostly p) and 7% on N4 (mostly p), and 7% on the half of the atoms that is furthest from the defect.", "bonds_and_near_distances_that_change_most_Å_from_0_to_-1": ["N3–Al4 3.060 → 1.953", "N3–Ga1 1.957 → 2.824", "Al4–N8 1.894 → 2.042", "N4–Hf1 2.937 → 3.065", "Al3–N4 1.939 → 1.831", "N4–Ga1 1.963 → 2.066"], "columns": "atom | place at x = 0, in Å from the defect's middle | move to x = 1, in Å | moments at x = 0 and 1, in μB | Bader charges likewise", "nearest_atoms": ["Ga1 | 0.85 0.49 -1.20 | -0.16 -0.10 0.05 | 0.00 0.00 | 1.67 0.75", "Hf1 | -0.85 -0.49 1.20 | 0.22 0.12 -0.10 | 0.36 0.00 | 2.03 2.25", "N1 | 2.42 -0.45 -1.80 | -0.03 0.01 -0.03 | 0.00 0.00 | -2.28 -2.31", "N2 | 0.81 2.32 -1.80 | -0.01 -0.03 -0.03 | 0.00 0.00 | -2.28 -2.31", "N3 | 0.94 0.54 0.76 | 0.11 0.07 0.89 | 0.03 0.00 | -2.15 -2.29", "N4 | -0.78 -0.45 -1.74 | -0.18 -0.10 -0.20 | 0.00 0.00 | -2.28 -2.34", "N5 | -2.44 0.61 0.58 | 0.03 -0.06 0.06 | 0.03 0.00 | -2.34 -2.31", "N6 | -0.70 -2.42 0.59 | -0.03 0.05 0.06 | 0.03 0.00 | -2.34 -2.31", "N7 | -0.71 -0.41 3.30 | -0.07 -0.04 -0.02 | 0.04 0.00 | -2.33 -2.33", "Al1 | -3.83 -0.46 1.33 | -0.06 0.04 -0.03 | 0.10 0.00 | 2.46 2.48", "Al2 | -2.32 -3.09 1.33 | 0.01 -0.07 -0.04 | 0.10 0.00 | 2.46 2.48", "Al3 | -0.74 -0.43 -3.67 | -0.04 -0.03 -0.09 | 0.00 0.00 | 2.48 2.48", "Al4 | 0.85 0.49 3.81 | 0.03 0.01 -0.22 | 0.01 0.00 | 2.48 2.50", "N8 | 0.83 0.48 5.71 | 0.00 -0.01 -0.07 | 0.00 0.00 | -2.48 -2.47"]}, "curves_in_HSE06": {"columns": "x | Q in u½Å | the cell's energy in eV above its own minimum, of Ga_Al–Hf_Al(0) | of Ga_Al–Hf_Al(-1). Brackets mark a point that the curve leaves out, as one charge's electrons are changing their state there or before it, and a dash one that wasn't obtained.", "points": ["-0.44 | -2.68 | 2.650 | 3.329", "-0.34 | -2.09 | 1.441 | 2.275", "-0.24 | -1.46 | 0.635 | 1.593", "-0.14 | -0.84 | 0.188 | 1.232", "0.00 | 0.00 | 0.000 | 1.114", "0.12 | 0.76 | 0.123 | 1.253", "0.25 | 1.52 | 0.438 | 1.483", "0.38 | 2.29 | 0.794 | 1.569", "0.50 | 3.05 | (0.837) | 1.352", "0.62 | 3.81 | (0.834) | 0.909", "0.75 | 4.57 | (0.930) | 0.462", "0.88 | 5.33 | (1.162) | 0.132", "1.00 | 6.09 | (1.577) | 0.000", "1.13 | 6.91 | (2.330) | 0.207", "1.22 | 7.44 | (3.092) | 0.643", "1.31 | 7.99 | (4.200) | 1.455", "1.39 | 8.48 | (5.650) | 2.665"]}, "host_crystal": {"primitive_cell_Å": ["3.1071 0.0000 0.0000", "-1.5536 2.6908 0.0000", "0.0000 0.0000 4.9789"], "supercell_matrix": [[-4, 0, 0], [1, -2, 2], [2, 5, 0]], "nearest_image_Å": 12.4, "means_over_directions_in_r²SCAN": {"optical_permittivity": 4.24, "static_permittivity": 8.23, "mean_longitudinal_optical_phonon_meV": 113}, "masses_of_one_band_and_valley_in_HSE06": {"electron": {"density_of_states": 0.3, "harmonic_mean": 0.3}, "hole": {"density_of_states": 1.6, "harmonic_mean": 0.64}}}, "notes_on_the_results": {"notes_with_values_in_HSE06_unless_they_name_another_method": ["At the other charge's structure Ga_Al–Hf_Al(-1) has a lower electronic state than the one whose values are given: by 0.06 eV in HSE06 (net spin 0 μB), 0.14 eV in DD-r²SCAN (net spin 0 μB), 0.13 eV in HISS (net spin 0 μB) and 0.07 eV in r²SCAN (net spin 2 μB).", "In HSE06, DD-r²SCAN, HISS and r²SCAN the carrier changes its orbital on the defect between the minima. The curves keep to one orbital, so barriers beyond that change are less sure.", "In HSE06, DD-r²SCAN, HISS and r²SCAN a curve has a hump between the minima, so the straight line is a poor path, and its barriers, phonon energies and cross-sections may be far off."]}, "run_times": ["HSE06 relaxation and search for lower electronic states in our DFT code, 3 runs (160 atoms): 20 to 39 s each on one H100.", "HSE06 in our DFT code: both charges' relaxations, the points of both curves, and the searches for lower electronic states (160 atoms): 205 s on one H100.", "HSE06 relaxation of the perfect supercell, and band edges in the primitive cell, in our DFT code (160 atoms): 16 s on one H200.", "HSE06 electron–phonon couplings with the band edges in our DFT code (160 atoms): 39 s on one H100.", "DD-r²SCAN in our DFT code: both charges' relaxations, the points of both curves, and the searches for lower electronic states (160 atoms): 219 s on one H100.", "DD-r²SCAN relaxation of the perfect supercell, and band edges in the primitive cell, in our DFT code (160 atoms): 17 s on one H200.", "HISS in our DFT code: both charges' relaxations, the points of both curves, and the searches for lower electronic states (160 atoms): 229 s on one H100.", "HISS relaxation of the perfect supercell, and band edges in the primitive cell, in our DFT code (160 atoms): 34 s on one H200.", "r²SCAN in our DFT code: both charges' relaxations, the points of both curves, and the searches for lower electronic states (160 atoms): 798 s on 32 vCPUs (AMD EPYC 9755).", "r²SCAN relaxation of the perfect supercell, and band edges in the primitive cell, in our DFT code (160 atoms): 12 s on one H200."]}